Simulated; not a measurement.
{"formula": "NbSeS", "space_group": "P-3m1", "property": "one free layer's structure and bands, and the energy to peel it off the crystal", "method": {"name": "r²SCAN+rVV10", "program": "dft", "known_error": "Layers with moments or a Hubbard U are all but untested against measurement, and in our tests of r²SCAN+rVV10 on others its exfoliation energies lay within the wide scatter of measurements for three crystals and 35% under the one measurement for a fourth, and of gapless layers only graphene has been compared, whose work function it put 0.3 eV too low."}, "notes": ["The layer is polar, so its work functions are for its lower face and then its upper one, by the heights in its structure.", "The layer's values leave out spin–orbit coupling.", "The free layer keeps the order of spins that it has within the crystal, and no other was tried.", "r²SCAN can give a metal moments that the real one lacks, so the layer's may be false, and so may the bands that it has with them.", "The shortest contact between the crystal's layers is S–S.", "The layer was relaxed with about 14 Å of vacuum between its images, keeping its symmetry, and wasn't tested for distortions or unstable vibrations. Its cell is converged to about 0.3% by its stress, with any steps made between relaxations in fixed cells.", "The space group and the ground state are the bulk crystal's, as are the sizes of the errors in the later notes, though their warnings about the method hold for the layer too.", "The remaining notes are on the crystal's structure and ground state.", "r²SCAN+rVV10 can give a metal moments that are too large, or that the real one lacks, and can choose the wrong order."], "caution": "Some of these results are doubtful; see the notes after them.", "structure": {"free_layer": {"layer_group_in_its_standard_setting": "p3m1", "cell": {"a": 3.409, "b": 3.409, "gamma": 120.0}, "columns": ["element", "x", "y", "height_Å", "moment_within_its_sphere_μB"], "atoms": [["Nb", 0.3333, 0.6667, -0.107, 0.47], ["Se", 0.0, 0.0, 1.612, -0.01], ["S", 0.0, 0.0, -1.612, 0.04]], "relaxed_in": "r²SCAN+rVV10"}, "bulk_crystal": {"cell": {"a": 3.409, "c": 12.511}, "sites": [["Nb", "2c", 0, 0, 0.2354], ["Se", "2d", "1/3", "2/3", 0.3727], ["S", "2d", "1/3", "2/3", 0.1153]], "relaxed_in": "r²SCAN+rVV10", "starting_structure": "a calculated one from the Materials Project"}}, "values": {"exfoliation_energy_meV_per_Å2": 23.0, "exfoliation_energy_meV_per_atom": 77, "exfoliation_energy_from_a_better_stacking_meV_per_Å2": 23.3, "layer_band_gap_eV": 0.0, "layer_work_function_eV": [5.85, 5.6], "layer_step_in_vacuum_level_eV": 0.25, "layer_magnetic_order": "ferromagnetic", "layer_net_moment_μB_per_formula_unit": 0.87, "layer_thickness_between_outermost_nuclei_Å": 3.22, "layer_strain_when_freed_percent": 0.0, "layer_spacing_in_the_crystal_Å": 6.26, "shortest_contact_between_layers_Å": 3.49}, "ground_state": {"method": "r²SCAN+rVV10", "program": "dft", "energy_above_hull_meV_per_atom": 11, "magnetic_order": "ferromagnetic", "kind_of_order_is_decided_in_this_method": false}, "notes_on_the_results": {"notes": ["By an estimate from runs of rigid layers, the crystal would gain 0.4 meV/Å² by sliding its layers to another stacking.", "The remaining notes are on the crystal's structure and ground state.", "The magnetic order is undecided, since the lowest states are too close to rank with confidence."]}, "run_times": {"this_property": ["r²SCAN+rVV10 single point, 8 runs (spin-polarised): from 8 s (3 atoms, 256 k-points, cell with vacuum) to 2.2 min (6 atoms, 1,536 k-points) on 4 vCPUs, summing to 6.8 min.", "r²SCAN+rVV10 single point, 2 runs (6 atoms, 1,536 k-points, spin-polarised): 4 s each on one H100 GPU.", "r²SCAN+rVV10 relaxation in a fixed cell, 2 runs (3 atoms, 256 k-points, spin-polarised, cell with vacuum, 4 steps): 12 to 18 s each on 4 vCPUs (Intel Xeon).", "r²SCAN+rVV10 single point with band energies (3 atoms, 256 k-points, bands at 168 k-points, spin-polarised, cell with vacuum): 6 s on 16 vCPUs (AMD EPYC).", "r²SCAN+rVV10 single point with band energies (3 atoms, 256 k-points, bands at 103 k-points, spin-polarised, cell with vacuum): 39 s on 4 vCPUs (Intel Xeon).", "Together these used 33 vCPU-minutes and 8 s of an H100."]}}